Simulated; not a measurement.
{"fragment": "Al(Me-amd)(C2H5)2", "formula": "AlC8H19N2", "abbreviations": {"Me-amd": "N,N'-dimethylacetamidinate, C4H9N2"}, "face": "θ-CuAl₂(101)", "about": "Part of a network of reactions for the thermal atomic layer deposition of CuAl2 on itself. The slab was cut from the crystal at rev-vdW-DF2's lattice (a = 6.044, c = 4.870 Å), and is 6.3 Å thick, with its lowest 42% of atoms held and Al and Cu outermost. In rev-vdW-DF2 its surface energy is 20% above that of the lowest face that was tried, (001), at chemical potentials midway between those of the film's equilibria with its two neighbouring solids. In rev-vdW-DF2's tests of this slab with Cl, CO and an adatom, a finer k-mesh than the energies' moved an energy of adsorption by up to 0.03 eV (2.5%), a wider cell (where the site was the same) by 0.01 eV (1.1%), and more held layers by 0.11 eV (10.4%), where the percentages are of those energies' mean size. By rev-vdW-DF2's static energies this ending would take up more Al even at the film's Al-poor limit, so a lone fragment here binds to a face that would probably be partly covered. The film is taken to be this form of the crystal, though it may grow in another, or be amorphous.", "method": "Plane-wave PAW DFT. rev-vdW-DF2 made the structures and vibrations, from starts that learned potentials proposed, and r²SCAN+rVV10, optB88-vdW and RPBE are single points on those structures. optB88-vdW is close kin to rev-vdW-DF2, so their agreement shows little, and RPBE has no dispersion, so it binds large fragments too weakly. A star marks what is adsorbed. Each fragment is alone in its cell on a clean face, where a film that grows is crowded and rough. Energies are electronic, with no zero-point energy unless they say so. The slab is Al64Cu32, with its lowest 40 atoms held, in a cell of 1.88 nm² by 25 Å, with a dipole correction. Its k-mesh is 2×2 shifted for structures and 2×2 shifted for energies, which are extrapolated from a Gaussian smearing of 0.2 eV. Each energy had a search for lower electronic states. rev-vdW-DF2's also tested for a magnet, and the other methods have spin only where it found one. Free molecules and solids were relaxed in rev-vdW-DF2 too, in cells and meshes of their own, and each method has one cutoff for them and the slab. Atoms count as bonded within 1.22 times the sum of their covalent radii plus 0.1 Å, and hollows of different stacking aren't told apart. Wavenumbers are with the slab held still, so by the reduced mass the stretch of a bond to one of its atoms is too low, by up to about half where that atom is much the lighter.", "search": "The learned potential PET-MAD relaxed 112 starts, which were made by docking it at random sites. It then tried 96 changes to the lowest. Another learned potential relaxed 144 more starts. DFT relaxed 4 of the proposed structures.", "known_errors": ["Against 9 binding energies of H, O and small molecules on Ru, Rh and Ir, derived from measurements, the mean absolute error was 0.33 eV (29% of the mean size) in rev-vdW-DF2, 0.49 (43%) in r²SCAN+rVV10, 0.33 (29%) in optB88-vdW and 0.29 (25%) in RPBE. In rev-vdW-DF2, all of them were too strong. RPBE's error is mostly that of NH₃ and two alkanes, which it binds too weakly or not at all. In rev-vdW-DF2, 7 differences between them of over 0.2 eV (0.61 on average) were 25% off, and 100% had the right sign. So rev-vdW-DF2 missed our pass mark (0.2 eV and 25%, with differences under 50% off and 85% right in sign). Trends between faces are barely tested. No measured case had a halogen, a precursor or a large ligand, or was on Mo or a compound.", "In all 26 whole reactions that were checked against tabulated enthalpies (of metal halides, carbonyls and RuO₄), all four methods put the way from the gaseous precursor to the film too far uphill, by a mean 1.6 to 1.9 eV a molecule (47% to 57% of the mean size). Their spread doesn't show this error, and how it's shared among the steps is unknown.", "A random 75 early fragments were searched again, about three times as hard and from another seed. In rev-vdW-DF2 that found a state over 0.1 eV lower (3% of a mean formation energy) in 6 of them, by at most 0.8 eV. The larger ones among them had had about 50 to 65 starts on PET-MAD, where later ones have 112."], "first_starts_that_became_something_else_on_PET-MAD": {"Al(Me-amd)(C2H5)* + C2H5*": 12}, "adsorption_energy_eV": {"reaction": "Al(Me-amd)(C2H5)2(g) → Al(Me-amd)(C2H5)2*", "rev-vdW-DF2": -1.47, "r²SCAN+rVV10": -1.7, "optB88-vdW": -1.58, "RPBE": 0.19, "range": "1.89 eV, 153% of their mean size (0.23 eV without RPBE)", "signs": "differ, but only by RPBE's"}, "formation_energy_eV": {"reaction": "Al(solid) + 8 CH4(g) + 2 NH3(g) → Al(Me-amd)(C2H5)2* + 9.5 H2(g)", "rev-vdW-DF2": 4.67, "r²SCAN+rVV10": 5.31, "optB88-vdW": 4.23, "RPBE": 7.75, "range": "3.52 eV, 64% of their mean size (1.08 eV without RPBE)", "signs": "agree"}, "desorption": {"about": "Whole, by detailed balance with an ideal gas, assuming that every collision sticks with no barrier, on 15 sites a nm². It may react sooner. The adsorbate's atoms vibrate harmonically on a rigid slab, with imaginary modes and those under 50 cm⁻¹ raised to that, which understates the entropy of what is loosely bound.", "°C": [200, 300, 400], "rev-vdW-DF2_zero_point_change_on_adsorbing_eV": 0.04, "free_energy_of_adsorption_at_10_Pa_eV": {"rev-vdW-DF2": [0.12, 0.44, 0.75], "r²SCAN+rVV10": [-0.11, 0.21, 0.52], "optB88-vdW": [0.0, 0.32, 0.64]}, "log10_rate_constant_per_s": {"rev-vdW-DF2": [5.0, 7.6, 9.4], "r²SCAN+rVV10": [2.6, 5.6, 7.6], "optB88-vdW": [3.8, 6.6, 8.5], "range": [2.4, 2.0, 1.8]}, "unbound_at_this_structure_or_too_weakly_bound_for_a_rate_in": ["RPBE"]}, "in_rev-vdW-DF2": {"bonded": "Al to 1 Cu; N to 1 Al", "bonds_to_the_slab_Å": {"Al1–Cu(s)": [2.53], "N20–Al(s)": [1.92]}, "own_bonds_Å": {"Al1–C2": 2.0, "C2–C5": 1.54, "Al1–C9": 2.0, "C9–C12": 1.53, "C16–N20": 1.47, "N20–C21": 1.36, "C21–C22": 1.5, "Al1–N26": 1.99, "C21–N26": 1.33, "N26–C27": 1.47}, "bader_charge_e": -0.24, "bader_charges_e": {"Al1": 2.16, "C2": -0.63, "C5": 0.03, "C9": -0.61, "C12": 0.02, "C16": 0.3, "N20": -1.38, "C21": 1.01, "C22": 0.01, "N26": -1.34, "C27": 0.32}, "work_function_eV": {"clean": 4.58, "with_it": 4.07}, "d_band_centre_of_the_bonded_atoms_when_clean_eV": -3.3, "largest_move_of_a_slab_atom_Å": 0.28, "wavenumbers_cm-1": "29 38 51 62 74 87 91 102 111 116 123 134 146 165 179 191 200 211 226 241 247 285 306 323 369 407 510 517 549 566 604 611 643 824 880 887 923 925 960 971 981 995 1026 1082 1086 1108 1133 1142 1145 1156 1206 1207 1343 1351 1353 1358 1378 1390 1392 1406 1418 1428 1431 1434 1441 1444 1445 1450 1454 1455 1510 2868 2878 2888 2902 2904 2913 2918 2937 2943 2944 2966 2967 2968 2969 2983 2985 2996 3043 3073", "poses_and_their_eV_above_it_on_the_structures_mesh": [["Al to 1 Cu; N to 1 Al", 0.0], ["Al to 1 Al and 1 Cu; N to 1 Al", 0.03]], "structure_Å": "Al1 0.00 0.00 2.14; C2 -1.42 1.27 2.76; H3 -1.16 2.27 2.38; H4 -2.40 1.04 2.30; C5 -1.55 1.34 4.29; H6 -2.30 2.08 4.61; H7 -1.85 0.38 4.74; H8 -0.60 1.62 4.76; C9 1.75 0.20 3.09; H10 2.53 -0.46 2.67; H11 1.57 -0.16 4.13; C12 2.26 1.64 3.13; H13 3.18 1.76 3.73; H14 2.50 2.01 2.12; H15 1.51 2.34 3.55; C16 2.49 -3.43 2.30; H17 3.34 -3.07 1.70; H18 2.47 -4.53 2.22; H19 2.67 -3.14 3.34; N20 1.26 -2.79 1.80; C21 0.15 -2.84 2.58; C22 -0.12 -4.04 3.45; H23 0.69 -4.77 3.41; H24 -0.31 -3.74 4.49; H25 -1.04 -4.53 3.08; N26 -0.69 -1.82 2.54; C27 -2.01 -1.98 3.15; H28 -1.95 -2.03 4.25; H29 -2.52 -2.88 2.78; H30 -2.64 -1.12 2.88; Cu(s) 0.48 0.16 -0.34; Al(s) 1.15 -2.13 0.00"}, "run_times": ["a search for a fragment's poses with the learned potential PET-MAD (126 atoms): 1,070 s on 16 vCPUs (AMD EPYC).", "relaxations with a learned potential, and not DFT (126 atoms): 50 s on one shared H100.", "rev-vdW-DF2 relaxation of a slab, 5 runs (96 to 126 atoms): 142 to 370 s each on 16 vCPUs (AMD EPYC, Intel Xeon).", "rev-vdW-DF2 single point on a slab, with a search for lower electronic states, 4 runs (96 to 126 atoms): 40 to 200 s each on 16 vCPUs (AMD EPYC, Intel Xeon).", "r²SCAN+rVV10 single point on a slab, with a search for lower electronic states, 2 runs (96 to 126 atoms): 136 s each on 16 vCPUs (AMD EPYC, Intel Xeon).", "optB88-vdW single point on a slab, with a search for lower electronic states, 2 runs (96 to 126 atoms): 31 to 48 s each on 16 vCPUs (AMD EPYC).", "RPBE single point on a slab, with a search for lower electronic states, 2 runs (96 to 126 atoms): 27 to 87 s each on 16 vCPUs (AMD EPYC, Intel Xeon).", "rev-vdW-DF2 force constants of an adsorbate by finite differences in the DFT code, 5 runs (126 atoms): 824 to 2,661 s each on 16 vCPUs (AMD EPYC, Intel Xeon)."]}